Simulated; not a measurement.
{"formula": "W5Mo6Al", "space_group": "Immm", "property": "electric field gradients and quadrupole couplings", "method": {"name": "r²SCAN", "program": "dft", "known_error": "In our tests on 74 crystals, 83 quadrupole couplings of various elements lay typically 10% from the measured ones, and within 25% four times in five, though small ones can be far off."}, "notes": ["The gradients are for atoms at rest. Vzz is the tensor's principal value of largest size. A coupling is the size of eQVzz/h, for the isotope's tabulated quadrupole moment Q (Stone, IAEA, INDC(NDS)-0833, 2021). A site's number counts its element's sites in the structure's order.", "Spin–orbit coupling is left out, which can move the gradients at and beside W. In our tests it moved some heavy elements' by next to nothing, and Bi's in Bi₂Se₃ by over half.", "We haven't compared a gradient at W1 and W2 with measurement, so the known error doesn't cover it."], "caution": "Some of these results are doubtful; see the notes after them.", "structure": {"cell": {"a": 4.453, "b": 6.319, "c": 13.345}, "sites": [["W", "2a", 0, 0, 0], ["W", "4i", 0, 0, 0.3376], ["W", "4j", 0.5, 0, 0.1675], ["Mo", "4h", 0, 0.2545, 0.5], ["Mo", "8l", 0, 0.2481, 0.1683], ["Al", "2d", 0.5, 0, 0.5]], "relaxed_in": "r²SCAN", "starting_structure": "a calculated one from the Alexandria database"}, "values": {"sites": {"W1": {"Vzz_1e21_V_per_m2": -9.03, "asymmetry": 0.98}, "W2": {"Vzz_1e21_V_per_m2": 3.26, "asymmetry": 0.93}, "W3": {"Vzz_1e21_V_per_m2": null}, "Mo1": {"Vzz_1e21_V_per_m2": 1.57, "asymmetry": 0.63, "isotope": "95Mo", "quadrupole_coupling_size_MHz": 0.834, "highest_NQR_line_MHz": 0.235}, "Mo2": {"Vzz_1e21_V_per_m2": 2.83, "asymmetry": 0.15, "isotope": "95Mo", "quadrupole_coupling_size_MHz": 1.5, "highest_NQR_line_MHz": 0.449}, "Al": {"Vzz_1e21_V_per_m2": 0.2, "asymmetry": 0.22, "Vzz_axis": "along b", "isotope": "27Al", "quadrupole_coupling_size_MHz": 0.72, "highest_NQR_line_MHz": 0.214}}}, "ground_state": {"method": "r²SCAN", "program": "dft", "energy_above_hull_meV_per_atom": 68, "magnetic_order": "none"}, "notes_on_the_results": {"notes": ["In 10²¹ V/m², Vzz comes out as +0.59 (asymmetry 0.79) at W3. That isn't given as a value, since it changes much with the k-points.", "At Al, a coarser mesh of k-points changes the gradient by 8%.", "By Löwdin's projections, Al's p orbital along the axis of Vzz holds 0.84 electrons, and the two across it 0.85 each on average. These counts move charge from anions to cations, so they compare only between sites with like neighbours, and to about 0.03 electron. In our tests an imbalance of under 0.2 electron followed the gradient poorly.", "At W1, W2, Mo1 and Mo2, a coarser mesh of k-points may change the gradient by up to a quarter, or by 0.04 × 10²¹ V/m² where it is small.", "Where the asymmetry is near 1, Vzz's sign and axis say little."]}, "run_times": {"this_property": ["r²SCAN single point with electric field gradients, 2 runs (12 atoms): 8 s (480 k-points) and 10 s (960 k-points) on 16 vCPUs (AMD EPYC).", "r²SCAN single point (12 atoms, 480 k-points): 17 s on 16 vCPUs (Intel Xeon).", "Together these used 9.3 vCPU-minutes."]}}